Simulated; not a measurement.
{"formula": "RbCO2N5", "space_group": "Cc", "property": "large polarons", "method": {"name": "r²SCAN, by Fröhlich's model and Feynman's solution of it, from the band masses, the Born charges and the vibrations at Γ", "program": "dft", "known_error": "In our tests on six simple semiconductors and halides, the electrons' coupling lay within 20% of the value that follows from measurements in five (listed by Devreese, arXiv:cond-mat/0004497) and was half of it in CuCl (whose measured phonon we took from memory), and holes, edges of d or f bands and compounds of Pb, Bi or Po weren't tested."}, "notes": ["Masses are in electron masses, at the polar phonons' energy from each band edge, and α is the Fröhlich coupling. The model leaves out short-range forces, which can trap a carrier whatever its α.", "Here k is in the reciprocal vectors of the cell that is given.", "The remaining notes are on the crystal's structure and ground state.", "The gap in r²SCAN is typically 20 to 30% too narrow, by our tests."], "values": {"electron_frohlich_coupling": 18.9, "electron_polaron_binding_meV": null, "electron_polaron_mass_m_e": null, "hole_frohlich_coupling": 25.5, "hole_polaron_binding_meV": null, "hole_polaron_mass_m_e": null, "mean_longitudinal_polar_phonon_meV": 18}, "structure": {"cell": {"a": 12.038, "b": 5.159, "c": 8.805, "beta": 93.95}, "sites": [["Rb", "4a", 0, 0.0562, 0], ["C", "4a", 0.2489, 0.263, 0.7807], ["O", "4a", 0.2253, 0.0967, 0.4252], ["O", "4a", 0.3926, 0.0491, 0.9061], ["N", "4a", 0.1396, 0.4981, 0.1514], ["N", "4a", 0.1413, 0.2935, 0.7396], ["N", "4a", 0.2429, 0.4096, 0.1416], ["N", "4a", 0.2911, 0.0585, 0.8769], ["N", "4a", 0.314, 0.4417, 0.7235]], "relaxed_in": "r²SCAN", "starting_structure": "a measured one from the Crystallography Open Database"}, "ground_state": {"method": "r²SCAN", "program": "dft", "energy_above_hull_meV_per_atom": 626, "magnetic_order": "none"}, "notes_on_the_results": {"notes": ["ε∞ is 2.42 and ε₀ is 4.33, and 1/ε∞ − 1/ε₀, as a mean over directions, is 0.183. The longitudinal polar modes that screen most lie between 10 and 34 meV. One mean stands for them only roughly.", "Electrons, at the zone-boundary point k = (1, 0, 0): the conductivity mass is 8.8, and α uses ⟨√m⟩² = 13. Summed over the polar modes, α is 18.87, and with a mean phonon of 18 meV the length √(ħ/2mω) is 4.0 Å. The polaron is bound by 750 meV, and its mass is 44000. With the band's anisotropy, the coupling adds to the polaron's mass, to first order, as α = 31.06 would in a round band. By direction and band, the masses run from about 2.9 to 66 or more, so one mass stands for them only roughly. The polaron's binding and mass count as no value, since so strongly coupled a carrier may well trap itself and hop, which a large polaron's model doesn't describe. Many carriers would lie further from the edge than the band was followed, so the conductivity mass and the polaron's mass are rough.", "Holes, at a point near k = (0.99, 0.29, 0): the conductivity mass is 25, and α uses ⟨√m⟩² = 23. Summed over the polar modes, α is 25.48, and with a mean phonon of 18 meV the length √(ħ/2mω) is 3.0 Å. The polaron is bound by 1310 meV, and its mass is 270000. With the band's anisotropy, the coupling adds to the polaron's mass, to first order, as α = 32.96 would in a round band. By direction and band, the masses run from about 9.6 to 58 or more, so one mass stands for them only roughly. The polaron's binding and mass count as no value, since so strongly coupled a carrier may well trap itself and hop, which a large polaron's model doesn't describe. Many carriers would lie further from the edge than the band was followed, so the conductivity mass and the polaron's mass are rough.", "Each band within 0.12 eV of an edge is calculated out to 0.4 Å⁻¹ from it, and interpolated smoothly between the calculated directions. The conductivity mass is from the carriers' mean squared speed in those bands, by Boltzmann's weights. Their kT is set to two fifths of the phonons' energy, so that a parabolic band's current would be carried at that energy.", "For the coupling and the range of masses, a band is taken as a parabola in each direction, which understates α and the polaron's mass where it flattens further out. Where it doesn't reach the phonons' energy, the parabola is fitted where it comes nearest to that, and is rough. In the coupling, a split-off band counts by its Boltzmann factor at 300 K, or is left out if it's over 0.04 eV away and flat in some direction. A polaron's mass is the conductivity mass times the factor that Feynman's whole solution gives for the ellipsoid that best fits its band."]}, "run_times": {"this_property": ["r²SCAN DFPT Γ-point phonons, permittivity and Born charges with their ground state (18 atoms, 30 k-points, further k-points of its own for the field's response): 22 s on 16 vCPUs (AMD EPYC).", "r²SCAN single point with band energies, 2 runs (18 atoms, 30 k-points): 16 s (bands at 105 k-points) and 25 s (bands at 392 k-points) on 16 vCPUs (AMD EPYC).", "r²SCAN single point with band energies (18 atoms, 30 k-points, bands at 1 k-point): 16 s on 4 vCPUs (AMD EPYC).", "Together these used 18 vCPU-minutes."]}}